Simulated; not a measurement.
{"formula": "TlInP2Se6", "space_group": "P-1", "property": "effective masses", "method": {"name": "r²SCAN+rVV10 without spin–orbit coupling or phonons, as the bare bands' conductivity masses, averaged over each edge's carriers at 300 K", "program": "The DFT code and BoltzTraP2 26.3.1", "known_error": "In our tests against HSE06 with spin–orbit coupling, r²SCAN's mean masses were 8% off for the electrons of 12 semiconductors and 13% off for the holes of nine, which were mostly too light."}, "notes": ["A carrier's mass is the harmonic mean over directions.", "The distance to the next band is the least at one k-point, among the states within 0.1 eV of the edge.", "Spin–orbit coupling on its heavy atoms can change the masses markedly.", "Coordinates of k are in the reciprocal axes of the conventional cell.", "The remaining notes are on the crystal's structure and ground state.", "The gap in r²SCAN+rVV10 is typically 20 to 30% too narrow, by our tests."], "caution": "Some of these results are doubtful; see the notes after them.", "values": {"electron_mass_mₑ": 0.67, "electron_masses_by_direction_mₑ": {"at 15° from the normal to the ab plane": 0.52, "at 15° from [1−10]": 0.66, "at 8° from [110]": 0.95}, "electron_density_of_states_mass_mₑ": 1.2, "effective_density_of_conduction_states_at_300_K_per_cm3": 3.3e+19, "conduction_bottom_at": "near k = (0, −0.09, 0.4)", "distance_to_the_next_conduction_band_eV": 0.08, "hole_mass_mₑ": 1.5, "hole_masses_by_direction_mₑ": {"at 7° from [111]": 0.78, "at 19° from a": 1.9, "at 30° from b": 6.0}, "hole_density_of_states_mass_mₑ": 4.1, "effective_density_of_valence_states_at_300_K_per_cm3": 2.1e+20, "valence_top_at": "near k = (0.43, −0.39, 0.52)", "distance_to_the_next_valence_band_eV": 0.06}, "structure": {"cell": {"a": 6.47, "b": 7.585, "c": 12.169, "alpha": 100.61, "beta": 93.65, "gamma": 113.3}, "sites": [["Tl", "2i", 0.185, 0.3244, 0.0385], ["In", "2i", 0.293, 0.0689, 0.5919], ["P", "2i", 0.0689, 0.6562, 0.2958], ["P", "2i", 0.1996, 0.9485, 0.2458], ["Se", "2i", 0.0545, 0.2848, 0.5383], ["Se", "2i", 0.0944, 0.9788, 0.7758], ["Se", "2i", 0.2003, 0.5556, 0.8321], ["Se", "2i", 0.3292, 0.9146, 0.0897], ["Se", "2i", 0.3585, 0.5775, 0.3152], ["Se", "2i", 0.4685, 0.1587, 0.3898]], "relaxed_in": "r²SCAN+rVV10", "starting_structure": "a measured one from the Crystallography Open Database"}, "ground_state": {"method": "r²SCAN+rVV10", "program": "dft", "energy_above_hull_meV_per_atom": 0, "magnetic_order": "none"}, "notes_on_the_results": {"notes": ["HSE06 puts the valence top at zone-boundary point k = (0, 0.5, 0), so the holes' masses may differ from these."]}, "run_times": {"this_property": ["r²SCAN+rVV10 single point with band energies, 6 runs (20 atoms, 18 k-points): from 5 s (bands at 2 k-points) to 60 s (bands at 320 k-points) on 16 vCPUs (AMD EPYC), summing to 3.7 min.", "BoltzTraP2, band interpolation and Boltzmann transport (20 atoms, 6 bands, 549 irreducible k-points): 6 s on 4 vCPUs (AMD EPYC).", "Together these used 60 vCPU-minutes."]}}